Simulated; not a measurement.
{"what": "The passage of one Cu atom through monolayer h-BN with no defect, at 2% biaxial tension.", "series": ["Metals through monolayer h-BN with no defect, at 2% biaxial tension (the metal changes)", "Cu through monolayer h-BN with no defect, under biaxial tension (the strain changes)"], "method": "Plane-wave PAW DFT in our DFT code, with a smooth cutoff about 510 eV, Gaussian smearing of 0.01 eV, a dipole correction and a search for lower electronic states at each minimum and top. Structures, and every value that names no other method, are from r²SCAN+rVV10 on Γ alone, at its own lattice constant. The values of HSE06+rVV10, rev-vdW-DF2, RPBE are single points at those structures, and not their own minima or saddles. HSE06's rVV10 has our DFT code's own fitted damping. RPBE has no dispersion. The periodic cell is neutral, with one guest, and the sheet free-standing, with no substrate, metal film or field. Energies are static, with no zero-point or thermal terms, and with collinear spin and no spin–orbit coupling.", "search": "The learned potential PET-MAD-S 1.6 proposed the structures: it dropped the atom on up to ten spots of each face (or of one, where they're alike) and put it at 16 random places in the sheet, all within 2.3 Å of the cell's middle, and relaxed 10 ways through, of which 3 had their minima relaxed in DFT. The minima and tops given here were then relaxed in r²SCAN+rVV10, with every atom free and the cell fixed, the tops by a climbing elastic band. The atom was also dropped on any of the usual sites that those lacked in r²SCAN+rVV10 itself. The path is the lowest over all those hops, which may be joined through copies by symmetry. Hops that looked far lower than the highest weren't climbed. No path was tried on which the atom stays behind in place of one of the sheet's, so a lower route may exist.", "lab_check": "The barriers are unchecked, as we found no measured one for a metal's passage through a known opening. Against related measurements, mostly on supported sheets or bulk crystals, r²SCAN+rVV10 missed two of our marks. Taking a top under the free atom's energy plus 0.3 eV as passable, it gave 4 of 5 reported outcomes (3 of them inferred with DFT's help), but not the only one that was blocked, Au at bilayer silica. For K on graphene it gave a binding 46% (0.46 eV) stronger, and a height just over 7% lower, than those on graphite, against marks of 25% and 7%. It met our marks on 6 bond lengths in graphene's holes (1.2% off on average; 4 are EXAFS fits of N-doped carbon powders) and on adatoms' sites and magnetism (5 of 6 right, but not Co's site).", "known_errors": "The search can miss a lower path or minimum. A second one, with other random starts and twice the effort, moved 5 of 58 random cases' barriers by over 0.1 eV: one down by 0.4 eV (53%), and four up by 8 to 14%. Another learned potential led DFT to a barrier over 0.1 eV lower in 2 of 27 (by 4 to 5%), and to such a deeper minimum in 1 of 28 (by 7% of its binding). Cells about twice as large moved 10 barriers by 0.05 eV on average (1.5% of their mean, but 45% of the smallest), and their binding energies by up to 7%, though the cases that depend most on the k-mesh weren't among them. In 4 cases VASP, on the same structures, differed by up to 0.02 eV in the barrier (at most 8%) and up to 0.13 eV in the binding energy (29% of that one).", "definitions": "A minimum counts if the guest has pulled none of the sheet's atoms from its place, or else only where no other was found. A landing is the lowest such one that an atom dropped from that side relaxed into, which can lie within the sheet, or at which the proposed paths stopped at over 0.5 Å from the middle on that side, if the way from there has the same top. A barrier is the path's top over that landing, so it leaves out the energy to get away again afterwards. The binding energy is the free atom's and the empty sheet's, less that of the deepest minimum that counts, which needn't lie on the path. A height is over the sheet's middle plane, as that lies about the atom. The solid metal is fcc Cu.", "empty_sheet": {"cell": "B36N36", "unstrained_lattice_constant_A": 2.499, "faces_are_alike": true, "widest_straight_channel_radius_to_the_nuclei_A": 1.47, "buckling_A": 0.0, "cell_moment_muB": {"r²SCAN+rVV10": 0.0, "HSE06+rVV10": 0.0, "rev-vdW-DF2": 0.0, "RPBE": 0.0}, "highest_filled_and_lowest_empty_level_from_the_upper_vacuum_eV": {"r²SCAN+rVV10": [-6.12, -0.92], "HSE06+rVV10": [-6.66, -1.05]}}, "free_atom_moment_muB": {"r²SCAN+rVV10": 1.0, "HSE06+rVV10": 1.0, "rev-vdW-DF2": 1.0, "RPBE": 1.0}, "energies": {"barrier_from_above_eV": {"r²SCAN+rVV10": 6.14, "HSE06+rVV10": 6.62, "rev-vdW-DF2": 6.31, "RPBE": 6.32}, "binding_energy_eV": {"r²SCAN+rVV10": 0.62, "HSE06+rVV10": 0.28, "rev-vdW-DF2": 0.38, "RPBE": -0.08}, "top_over_the_free_atom_eV": {"r²SCAN+rVV10": 5.52, "HSE06+rVV10": 6.34, "rev-vdW-DF2": 5.93, "RPBE": 6.4}, "deepest_minimum_over_the_solid_metal_eV": {"r²SCAN+rVV10": 3.51}, "top_over_the_solid_metal_eV": {"r²SCAN+rVV10": 9.65}}, "agreement": {"barrier_from_above": "The 4 functionals span 0.48 eV (8% of r²SCAN+rVV10's value), and agree on the sign.", "binding_energy": "The 4 functionals span 0.70 eV (113% of r²SCAN+rVV10's value), and differ in sign.", "top_over_the_free_atom": "The 4 functionals span 0.88 eV (16% of r²SCAN+rVV10's value), and agree on the sign."}, "rates": {"about": "log₁₀ of the passages a second of an atom at the upper landing, by Arrhenius's law with an assumed, and not calculated, attempt frequency of 10¹³ per second. It leaves out getting away on the far side, and the atom's leaving by easier ways.", "at_100_C": {"r²SCAN+rVV10": -69.9, "HSE06+rVV10": -76.4, "rev-vdW-DF2": -72.2, "RPBE": -72.4, "spread_in_decades": 6.5}, "at_400_C": {"r²SCAN+rVV10": -33.0, "HSE06+rVV10": -36.6, "rev-vdW-DF2": -34.2, "RPBE": -34.3, "spread_in_decades": 3.6}}, "landing_from_above": {"height_A": 2.09, "nearest_neighbours_A": {"N": [2.08]}, "guest_hirshfeld_moment_muB": 0.82, "guest_bader_charge_e": 0.01, "largest_move_of_a_sheet_atom_A": 0.03, "cell_moment_muB": {"r²SCAN+rVV10": 1.0, "HSE06+rVV10": 1.0, "rev-vdW-DF2": 1.0, "RPBE": 1.0}, "highest_filled_and_lowest_empty_level_from_the_upper_vacuum_eV": {"r²SCAN+rVV10": [-4.2, -2.63], "HSE06+rVV10": [-4.17, -2.31]}}, "top_of_the_path": {"height_A": -0.07, "nearest_neighbours_A": {"N": [1.83, 1.91], "B": [1.86, 1.97, 2.35]}, "guest_hirshfeld_moment_muB": 0.22, "guest_bader_charge_e": 0.48, "sheet_bonds_opened": ["B–N from 1.47 to 3.02 Å", "B–N from 1.47 to 3.02 Å"], "largest_move_of_a_sheet_atom_A": 1.74, "cell_moment_muB": {"r²SCAN+rVV10": 1.0, "HSE06+rVV10": 1.0, "rev-vdW-DF2": 1.0, "RPBE": 1.0}, "highest_filled_and_lowest_empty_level_from_the_upper_vacuum_eV": {"r²SCAN+rVV10": [-4.55, -2.94], "HSE06+rVV10": [-5.1, -2.75]}, "energy_of_bending_the_sheet_alone_eV": 10.12}, "path": {"about": "From above to below, in r²SCAN+rVV10. Energies count from the landing from above, and the images' include the smearing's entropy.", "steps": [{"minimum_eV": 0.0, "height_A": 2.09, "nearest_neighbours_A": {"N": [2.08]}}, {"hop": "climbed", "top_eV": 6.14, "images_height_A": [2.09, 2.1, 1.94, 1.32, -0.07, -1.13, -1.94, -2.11, -2.09], "images_eV": [0.0, 0.05, 0.41, 4.72, 6.14, 5.92, 0.5, 0.08, 0.0], "images_cell_moment_muB": [1.0, 1.0, 1.0, 1.0, 1.0, 1.0, 1.0, 1.0, 1.0]}, {"minimum_eV": 0.0, "height_A": -2.09, "nearest_neighbours_A": {"N": [2.08]}}], "higher_paths_tops_eV": [7.18, 7.24]}, "structures": {"about": "Cartesian positions in Å, from r²SCAN+rVV10, of the guest and of 24 of the sheet's atoms about its way.", "cell": [[15.296, 0.0, 0.0], [-7.648, 13.247, 0.0], [0.0, 0.0, 14.0]], "empty": ["B 0.00 1.47 0.00", "N 1.27 0.74 0.00", "B -1.27 3.68 0.00", "N 0.00 2.94 0.00", "B 2.55 -2.94 0.00", "B 1.27 -0.74 0.00", "N 2.55 -1.47 0.00", "B 2.55 1.47 0.00", "N 3.82 0.74 0.00", "B 1.27 3.68 0.00", "N 2.55 2.94 0.00", "B 3.82 -0.74 0.00", "N -3.82 0.74 0.00", "B -2.55 -2.94 0.00", "N -1.27 -3.68 0.00", "B -3.82 -0.74 0.00", "N -2.55 -1.47 0.00", "B -2.55 1.47 0.00", "N -1.27 0.74 0.00", "N -2.55 2.94 0.00", "B 0.00 -2.94 0.00", "N 1.27 -3.68 0.00", "B -1.27 -0.74 0.00", "N 0.00 -1.47 0.00"], "landing_from_above": ["Cu -1.28 0.74 2.11", "B 0.02 1.48 0.02", "N 1.28 0.74 0.00", "B -1.27 3.68 0.00", "N 0.00 2.95 0.00", "B 2.55 -2.94 0.00", "B 1.28 -0.74 0.00", "N 2.55 -1.47 0.00", "B 2.55 1.47 0.00", "N 3.83 0.74 0.00", "B 1.28 3.68 0.00", "N 2.55 2.94 0.00", "B 3.83 -0.74 0.00", "N -3.83 0.74 0.00", "B -2.55 -2.95 0.00", "N -1.27 -3.68 0.00", "B -3.83 -0.74 0.00", "N -2.55 -1.48 0.00", "B -2.57 1.48 0.02", "N -1.27 0.74 0.03", "N -2.55 2.95 0.00", "B 0.00 -2.95 0.00", "N 1.28 -3.68 0.00", "B -1.27 -0.76 0.02", "N 0.00 -1.48 0.00"], "top_of_the_path": ["Cu -0.67 -0.03 -0.38", "B 0.24 1.55 0.35", "N 1.44 0.75 0.45", "B -1.26 3.63 -0.06", "N 0.07 2.96 0.15", "B 2.61 -2.96 0.19", "B 1.42 -0.78 0.39", "N 2.67 -1.49 0.30", "B 2.68 1.50 0.30", "N 3.91 0.74 0.25", "B 1.34 3.70 0.15", "N 2.62 2.97 0.21", "B 3.91 -0.74 0.25", "N -3.95 0.72 -0.32", "B -2.59 -2.97 -0.37", "N -1.27 -3.61 -0.16", "B -4.02 -0.75 -0.40", "N -2.86 -1.58 -0.87", "B -2.74 1.49 -0.71", "N -1.90 0.74 -1.63", "N -2.55 2.91 -0.28", "B 0.06 -2.89 0.08", "N 1.32 -3.68 0.11", "B -2.09 -0.59 -1.45", "N 0.19 -1.49 0.32"]}, "run_times": ["relaxation with r²SCAN+rVV10 in our DFT code (2 atoms): 4 s on 8 vCPUs (AMD EPYC).", "starting structures, relaxed by the learned potential PET-MAD-S 1.6 (72 atoms): 57 s on 4 vCPUs (AMD EPYC).", "r²SCAN+rVV10 relaxations in our DFT code, with searches for lower electronic states, 7 runs (72 to 73 atoms): 24 to 110 s each on 16 vCPUs (AMD EPYC).", "a search for resting places and paths, by the learned potential PET-MAD-S 1.6 (73 atoms): 808 s on 8 vCPUs (AMD EPYC).", "r²SCAN+rVV10 climbing elastic band in our DFT code, with a search for lower electronic states at its top, 3 runs (73 atoms): 696 to 1,007 s each on 16 vCPUs (AMD EPYC).", "single points in our DFT code, with searches for lower electronic states, by r²SCAN+rVV10, rev-vdW-DF2, RPBE, 4 runs (1 to 73 atoms): 37 to 169 s each on 16 vCPUs (AMD EPYC).", "HSE06+rVV10 single point in our DFT code, started from r²SCAN+rVV10's, with searches for lower electronic states, 4 runs (1 to 73 atoms): 16 to 26 s each on one H200.", "single points in our DFT code, with searches for lower electronic states, by r²SCAN+rVV10 (72 atoms): 90 s on 16 vCPUs (AMD EPYC).", "r²SCAN+rVV10 relaxation of the solid metal in our DFT code (1 atoms): 9 s on 8 vCPUs (AMD EPYC)."]}